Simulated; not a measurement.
{"material": "amorphous ZrO₂", "defect": "interstitial H", "method": "These results are calculated by density functional theory, in the hybrid HSE06 unless a key names another functional. The film is modelled by 6 periodic cells, with no surface, which were chosen from 12 for a low energy and a wide gap. First the learned potential PET-MAD-S 1.6 quenched them from the melt at about 70 K/ps, with springs to keep hot anions from pairing. r²SCAN then aged each by keeping whichever of over 100 local disturbances lowered it, and r²SCAN+rVV10 relaxed it to zero stress. Plain r²SCAN then relaxed its atoms once more. Each site is a random hollow of a cell. The film only relaxes about the defect, and isn't melted or annealed with it, so an impurity that was there during growth may be bonded otherwise. The search can move the defect by a bond or more, and to another place at each charge. Our plane-wave PAW DFT code relaxed each charge at fixed volume and spin, first in r²SCAN (500 eV) from distorted starts and from the neighbouring charges' structures, and then in HSE06 (450 eV) from the best of those, at Γ. Spin–orbit coupling and zero-point motion are left out. Charged cells have Kumagai and Oba's correction, and vertical levels that of Gake et al., both in our own code, with the film's dielectric constants from perturbation theory in r²SCAN, at Γ in one to three of its cells.", "known_error": "In our tests, mostly on vacancies, H and main-group guests in oxides and nitrides, a site's thermodynamic level in HSE06 moved by 0.05 eV in VASP at the same structures (root mean square), by 0.2 in a cell four times as large, and by 0.2 with 60% more starts, which moved a mean of six sites by 0.1. Most hardly moved, and a few by 1 eV or more. Those starts moved HSE06's vertical levels by 0.4 eV, and formation energies in both HSE06 and r²SCAN by 0.2, apart from two sites in Si₃N₄. Where we compared them, HSE06's gaps of such cells lay from about 1.5 eV under measured ones (SiO₂ and AlN) to about 1 over (Nb₂O₅), so whether a level near an edge is in a real film's gap isn't settled.", "check_against_measurements": "In HSE06, eleven vertical levels in amorphous oxides were 0.9 eV from measured absorption, photoemission and detrapping energies (root mean square), which misses our bar of 0.6, though an absorption also has the attraction that these leave out. The error in a change was 1.2 eV, against 2.1 for predicting none. HSE06's thermodynamic levels in two silicate glasses failed against redox potentials in melts: under 80% of pairs were in order, and changes were worse than predicting none. A melt compensates each charge and these cells don't, and the errors follow the defect's charge, by about 1 eV for each unit.", "definitions": "A level is the Fermi level at which two relaxed charges are equal in energy, whatever barrier lies between them. A vertical level keeps the atoms of its first charge, and has no attraction between electron and hole. Each method's edges are its own highest filled and lowest empty levels of the same cell with nothing added. They can be tail states, and they and the film's own traps can lie on the miscoordinated atoms that a fast quench leaves. U is the level at which a charge gains an electron less that at which it loses one. It is given only at sites where every carrier is on or beside the defect, so its mean needn't be the difference of the mean levels. A carrier counts as spread if under about half of it lies in a sphere of 15 atoms' volume. So small a cell can't hold a shallow, hydrogen-like state. A state with no unpaired electron is spin-restricted. Each method has its own state of each charge, which is the lowest that it found, except that one with a spread carrier has to be 0.7 eV lower to count, and one with a carrier trapped elsewhere 0.5 eV. Charges that weren't tried can be lower, as the film itself can trap further carriers. A bond is any contact within 0.45 Å of the covalent radii's sum that no third atom bridges at over 80°. Formation energies have the Fermi level at the method's own valence edge, and exchange atoms with H₂ molecules. They leave out what the glass itself gained, where undoing the defect shows a gain. An atom's spin or share is that in its Voronoi cell.", "charges_tried": ["+1", "0", "−1"], "site": "7 of 12", "place_angstrom": [1.83, 9.77, 5.75], "the_host_cells_atoms_by_number_of_bonds_in_r2scan": {"O": {"2": 1, "3": 48, "4": 23}, "Zr": {"5": 1, "6": 12, "7": 23}}, "structure_before_relaxing_made_from_the_r2scan_host": {"lattice_angstrom": [[10.781, -0.243, 0.271], [-0.239, 11.402, 0.036], [0.272, 0.034, 10.858]], "positions_angstrom": {"O1": [11.08, 0.84, 10.55], "O2": [0.97, 1.37, 7.25], "O3": [10.12, 6.13, 8.56], "O4": [5.57, 4.63, 1.1], "O5": [1.54, 9.35, 1.35], "O6": [9.0, 8.12, 9.72], "O7": [5.75, 11.24, 7.45], "O8": [2.54, 5.81, 5.42], "O9": [9.94, 6.13, 0.72], "O10": [10.01, 3.56, 1.99], "O11": [0.52, 10.02, 9.43], "O12": [8.1, 4.27, 5.64], "O13": [11.04, 8.69, 3.85], "O14": [5.45, 4.95, 3.89], "O15": [10.36, 9.97, 7.36], "O16": [4.99, 7.62, 0.93], "O17": [-0.52, 7.84, 6.15], "O18": [5.62, 1.86, 1.36], "O19": [8.41, 4.07, 10.84], "O20": [6.07, 11.73, 3.92], "O21": [2.15, 5.17, 8.2], "O22": [10.06, 2.67, 4.63], "O23": [7.68, 6.67, 6.72], "O24": [0.89, 3.88, 10.21], "O25": [4.41, 1.62, 6.08], "O26": [2.54, 5.73, 0.32], "O27": [3.29, 10.88, 4.7], "O28": [9.12, -0.2, 4.6], "O29": [1.23, 0.35, 2.14], "O30": [2.76, -0.11, 10.47], "O31": [3.28, 3.02, 0.6], "O32": [5.83, 7.79, 3.59], "O33": [5.27, 1.02, 9.83], "O34": [-0.43, 5.56, 4.37], "O35": [0.93, 6.89, 2.11], "O36": [8.14, 5.87, 2.97], "O37": [4.39, 6.22, 8.71], "O38": [1.71, 8.08, 8.19], "O39": [9.53, 9.22, 1.45], "O40": [6.79, 6.54, 9.44], "O41": [3.18, 8.34, 5.77], "O42": [7.19, 1.91, 5.92], "O43": [7.02, 2.24, 8.62], "O44": [8.09, 4.61, 8.17], "O45": [1.83, 4.36, 2.76], "O46": [7.95, 9.43, 6.35], "O47": [5.34, 3.95, 9.29], "O48": [3.11, 2.7, 8.68], "O49": [8.62, 0.52, 7.54], "O50": [9.14, 12.41, 2.06], "O51": [3.34, 8.42, 10.37], "O52": [5.46, 3.86, 6.73], "O53": [7.6, 7.27, 0.99], "O54": [1.35, 13.51, 4.16], "O55": [4.26, 8.84, 8.1], "O56": [7.71, 1.47, 0.09], "O57": [8.6, 8.17, 4.15], "O58": [2.2, 3.26, 6.22], "O59": [4.01, -0.4, 2.04], "O60": [6.9, -1.09, 1.78], "O61": [2.76, 11.06, 7.49], "O62": [4.19, 2.66, 3.62], "O63": [8.66, 10.75, 9.94], "O64": [9.89, 2.33, 8.91], "O65": [3.8, 6.16, 2.57], "O66": [6.35, 9.64, 9.93], "O67": [5.17, 6.74, 6.21], "O68": [7.3, 2.79, 3.3], "O69": [0.91, -0.24, 4.74], "O70": [3.38, 8.62, 3.16], "O71": [10.54, 3.9, 6.92], "O72": [5.75, 9.67, 5.21], "Zr73": [6.19, 6.28, 2.16], "Zr74": [4.95, 2.17, 7.93], "Zr75": [7.76, 9.18, 0.33], "Zr76": [7.16, 0.15, 9.12], "Zr77": [3.02, 6.83, 7.28], "Zr78": [8.75, 6.02, 10.06], "Zr79": [9.77, 7.43, 2.54], "Zr80": [0.27, 10.77, 0.55], "Zr81": [10.62, 0.96, 3.77], "Zr82": [2.57, 9.82, 9.11], "Zr83": [2.13, -1.22, 3.24], "Zr84": [5.73, 3.05, 4.8], "Zr85": [5.13, 9.99, 3.16], "Zr86": [10.4, 0.12, 8.64], "Zr87": [6.22, 5.5, 7.68], "Zr88": [3.86, 4.08, 2.33], "Zr89": [1.07, 3.33, 8.03], "Zr90": [9.64, 2.4, 0.26], "Zr91": [5.27, 7.92, 9.79], "Zr92": [7.38, -0.11, 5.74], "Zr93": [3.96, 6.89, 4.46], "Zr94": [7.01, 7.96, 5.35], "Zr95": [8.51, 2.8, 7.26], "Zr96": [2.76, 7.63, 1.37], "Zr97": [10.51, 8.19, 8.39], "Zr98": [3.4, 4.5, 9.7], "Zr99": [1.14, 4.1, 4.72], "Zr100": [0.68, 5.1, 1.08], "Zr101": [4.07, 1.07, 11.47], "Zr102": [4.12, 10.05, 6.43], "Zr103": [8.82, 4.11, 3.72], "Zr104": [6.63, 3.13, 10.69], "Zr105": [2.4, 1.22, 5.74], "Zr106": [7.3, 1.0, 2.21], "Zr107": [9.49, 5.68, 6.56], "Zr108": [9.9, 9.42, 5.4], "H109": [1.83, 9.77, 5.75]}}, "gap_in_hse06_ev": 5.28, "gap_in_r2scan_ev": 4.11, "levels": [{"charges": "+1/0", "above_valence_edge_in_hse06_ev": 4.73, "below_conduction_edge_in_hse06_ev": 0.55, "above_valence_edge_in_r2scan_ev": 3.87, "notes_on_hse06": ["Here a carrier lies mainly on the film's atoms beyond the defect's first neighbours at charge 0, in a trap that the film has anyway or that the defect made."]}, {"charges": "0/−1", "above_valence_edge_in_hse06_ev": 3.27, "below_conduction_edge_in_hse06_ev": 2.01, "above_valence_edge_in_r2scan_ev": 2.38, "notes_on_hse06": ["Here a carrier lies mainly on the film's atoms beyond the defect's first neighbours at charge 0, in a trap that the film has anyway or that the defect made."]}, {"charges": "+1/−1", "above_valence_edge_in_hse06_ev": 4.0, "below_conduction_edge_in_hse06_ev": 1.28, "above_valence_edge_in_r2scan_ev": 3.13}], "vertical_levels": [{"from_charge": "−1", "to_charge": "0", "above_valence_edge_in_hse06_ev": 0.22, "below_conduction_edge_in_hse06_ev": 5.06}], "states_in_hse06": [{"charge": "+1", "unpaired_electrons": 0, "carriers": "on or beside the defect", "lowest_of_the_charges_tried_at_fermi_levels": "below 4.00 eV", "formation_energy_in_hse06_ev": -3.6, "formation_energy_in_r2scan_ev": -2.68, "correction_included_in_hse06_ev": 0.09, "bonds_of_the_added_H": "O at 0.97 Å", "unpaired_electrons_tried_in_either_method": [0], "starts": {"HSE06": 1, "r²SCAN": 21}, "largest_force_ev_per_angstrom": 0.037, "relaxed_positions_of_atoms_that_moved_over_0.15_angstrom": {"O9": [9.88, 6.04, 0.6], "O13": [11.51, 8.57, 4.27], "O35": [0.74, 6.94, 2.07], "O57": [8.78, 8.19, 4.08], "Zr79": [9.48, 7.29, 2.26], "Zr83": [2.29, -1.1, 3.25], "Zr94": [7.14, 7.96, 5.25], "H109": [0.81, 7.88, 3.75]}}, {"charge": "0", "unpaired_electrons": 1, "carriers": "some trapped elsewhere in the film", "formation_energy_in_hse06_ev": 1.13, "formation_energy_in_r2scan_ev": 1.19, "bonds_of_the_added_H": "O at 0.97 Å", "atoms_with_most_spin": [{"atom": "Zr76", "spin": 0.4, "from_the_added_atom_angstrom": 8.0, "bonds": "O at 2.10, O at 2.16, O at 2.17, O at 2.18, O at 2.23, O at 2.27, O at 2.43 Å"}, {"atom": "Zr75", "spin": 0.16, "from_the_added_atom_angstrom": 5.6, "bonds": "O at 2.00, O at 2.11, O at 2.11, O at 2.12, O at 2.15, O at 2.17 Å"}], "other_minima": [{"uncorrected_energy_over_this_in_hse06_ev": 0.72, "unpaired_electrons": 1, "carriers": "on or beside the defect"}, {"uncorrected_energy_over_this_in_hse06_ev": 0.91, "unpaired_electrons": 1, "carriers": "on or beside the defect"}], "unpaired_electrons_tried_in_either_method": [1], "starts": {"HSE06": 3, "r²SCAN": 25}, "largest_force_ev_per_angstrom": 0.01, "relaxed_positions_of_atoms_that_moved_over_0.15_angstrom": {"O9": [9.87, 6.03, 0.6], "O13": [11.5, 8.57, 4.26], "O35": [0.73, 6.94, 2.07], "O57": [8.77, 8.17, 4.08], "Zr79": [9.45, 7.3, 2.24], "Zr83": [2.27, -1.1, 3.24], "Zr94": [7.13, 7.96, 5.25], "H109": [0.78, 7.89, 3.71]}}, {"charge": "−1", "unpaired_electrons": 0, "lowest_of_the_charges_tried_at_fermi_levels": "above 4.00 eV", "formation_energy_in_hse06_ev": 4.4, "formation_energy_in_r2scan_ev": 3.57, "correction_included_in_hse06_ev": 0.06, "bonds_of_the_added_H": "Zr at 2.01, Zr at 2.04 Å", "unpaired_electrons_tried_in_either_method": [0], "starts": {"HSE06": 1, "r²SCAN": 16}, "largest_force_ev_per_angstrom": 0.026, "relaxed_positions_of_atoms_that_moved_over_0.15_angstrom": {"O2": [1.05, 1.37, 7.39], "O6": [8.93, 8.07, 9.58], "O9": [9.9, 6.01, 0.51], "O13": [10.66, 10.3, 3.12], "O20": [6.27, 11.63, 3.94], "O22": [10.17, 2.69, 4.48], "O23": [7.63, 6.62, 6.52], "O27": [3.57, 10.83, 4.65], "O28": [9.35, 0.01, 4.84], "O29": [1.75, 0.68, 1.92], "O35": [0.75, 6.95, 1.98], "O39": [9.55, 9.07, 1.17], "O46": [8.17, 9.43, 6.17], "O57": [8.92, 8.24, 3.96], "O59": [4.16, -0.48, 2.02], "O67": [5.06, 6.64, 6.29], "O69": [1.22, -0.16, 4.85], "O72": [5.91, 9.58, 5.25], "Zr78": [8.71, 5.96, 9.89], "Zr79": [9.54, 7.29, 2.17], "Zr80": [0.33, 10.77, 0.73], "Zr81": [10.85, 0.91, 3.69], "Zr83": [2.31, -1.09, 3.23], "Zr94": [7.31, 7.99, 5.15], "Zr101": [3.94, 1.03, 11.59], "Zr108": [10.14, 9.55, 5.25], "H109": [1.0, 8.87, 4.19]}}]}